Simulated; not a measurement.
{"formula": "V3CoRh2", "space_group": "Cmmm", "property": "orbital make-up of the electronic states", "method": {"name": "r²SCAN, with Löwdin's projections of the states", "program": "our DFT code", "known_error": "In our tests on 61 crystals, our DFT code and VASP agreed within 0.05 eV on a centre and 1 point on a share nine times in ten, but another choice of orbitals often changes a share by 10 to 60% of itself, and typically moves a centre by 0.1 eV, or by 0.3 for an early metal's d and 0.7 for a metal's p."}, "notes": ["Our DFT code projects the states on free atoms' orbitals, made orthogonal by Löwdin's method, and our own script averages over energy, so counts and shares are approximate.", "A shell's centre is the mean energy of the middle 80% of its filled states, over all its element's atoms, and its marks are the means around their 10% and 90% points. Its count includes its share of the bonds, so a formally empty shell has one too.", "Energies are from the Fermi level, and states are counted down to −12 eV, or −17 for V 3d. A shell may have gaps between its marks, so its centre is a mean and needn't be a level. Weight in a distant band can pull a mark far out, and the centre too.", "Densities of states are of both spins, and are converged to about 5%, except beside narrow peaks and in dips. Those at the Fermi level are averaged over about 0.1 eV, so beside a steep edge they take in its tail.", "The rest of the states lies in shells that aren't named, such as most elements' outer s, or in no orbital, as between the atoms. Most metals' empty p shells aren't projected on, so their neighbours' counts and shares take in part of that weight.", "The remaining notes are on the crystal's structure and ground state.", "r²SCAN puts the magnetic metals Cr, Fe and Co too low in energy beside many of their compounds, so one that has been made can seem unstable, most of all where that element is among its competing phases.", "r²SCAN can give a metal moments that are too large, or that the real one lacks, and can choose the wrong order."], "caution": "The crystal's structure or ground state is in some doubt; see the notes after the results.", "structure": {"cell": {"a": 3.834, "b": 11.464, "c": 7.076}, "sites": [["V", "4k", 0, 0, 0.2449], ["V", "8n", 0, 0.3302, 0.2397], ["Co", "4i", 0, 0.1691, 0], ["Rh", "2b", 0.5, 0, 0], ["Rh", "2c", 0.5, 0, 0.5], ["Rh", "4j", 0, 0.1664, 0.5]], "relaxed_in": "r²SCAN", "starting_structure": "a calculated one from the Alexandria database"}, "values": {"filled_shells": {"V 3d": {"electrons_per_atom": 3.9, "centre_eV": -2.01, "lower_mark_eV": -4.5, "upper_mark_eV": -0.3}, "Co 3d": {"electrons_per_atom": 7.8, "centre_eV": -2.33, "lower_mark_eV": -4.1, "upper_mark_eV": -0.9}, "Rh 4d": {"electrons_per_atom": 8.2, "centre_eV": -3.34, "lower_mark_eV": -5.0, "upper_mark_eV": -1.2}}, "states_at_the_fermi_level_per_eV_per_atom": 0.86, "mean_states_per_eV_per_atom_in_ranges_from_the_fermi_level": {"−1.5 to 0 eV": 1.13, "−0.3 to 0 eV": 0.92, "0 to 0.3 eV": 0.86, "0 to 1.5 eV": 1.17}, "shares_at_the_fermi_level_percent": {"V 3d": 66, "Rh 4d": 15, "Co 3d": 8, "the rest": 11}, "states_at_the_fermi_level_per_eV_per_atom_of_its_element": {"V 3d": 1.14, "Co 3d": 0.44, "Rh 4d": 0.39}}, "ground_state": {"method": "r²SCAN", "program": "our DFT code", "energy_above_hull_meV_per_atom": 69, "magnetic_order": "antiferromagnetic", "kind_of_order_is_decided_in_this_method": false}, "notes_on_the_results": {"notes": ["Within 1.5 eV of the Fermi level the density of states, per eV and atom and averaged over about 0.1 eV, is highest (1.77) at the upper end of that range. Within 1.5 eV of the Fermi level it is lowest (0.82) at +0.25 eV.", "The remaining notes are on the crystal's structure and ground state.", "The magnetic order is undecided, since the lowest states are too close to rank with confidence.", "In its magnetic order, a distortion shifts atoms by up to 0.01 Å, which is averaged out in the structure that is given."]}, "run_times": {"this_property": ["Our DFT code, r²SCAN single point with density of states (12 atoms, 500 k-points, 3,240-point k-mesh for the density of states, spin-polarised): 6.6 min on 16 vCPUs (AMD EPYC)."]}}